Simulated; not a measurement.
{"formula": "C32H28Cl2CuN4O2", "space_group": "P-1", "property": "relaxed structure and formation energy", "method": {"name": "r²SCAN+rVV10", "program": "dft", "known_error": "On molecular and organic crystals with hydrogen in our tests, none with a Hubbard U, it put 14 formation energies 0.1 eV per atom below their measured enthalpies, and made volumes 5% too small, on average. Its competing phases and elements may have used any of our builds. Put on one zero, their energies agreed within 0.13 meV per atom in nine of ten, but about one magnetic run in fifty ended in another state."}, "notes": ["The hull is built from a list of measured and predicted phases of these elements, in the same method. Most of those were relaxed by a learned potential and then loosely by DFT, which in a few left the potential's cell as it was.", "In our tests the cohesive energies of 22 transition metals missed by 0.4 eV per atom on average, and a compound carries its elements' errors in proportion.", "The formation energy leaves out zero-point energy, which matters with so much hydrogen.", "The cohesive energy is relative to free atoms, and not to free molecules.", "An organic compound can lie far above the hull and still keep, since its bonds change only over high barriers.", "The groups are judged by their atoms' distances, and leave out bonds to metals.", "A label such as N1 counts that element's sites, in the structure's order.", "The formation energy is relative to N₂ molecules, H₂ molecules, fcc Cu, graphite, O₂ molecules and Cl₂ molecules.", "Our list of phases has no other structure of this formula, so none was compared.", "r²SCAN binds monovalent Cu in halides too weakly against divalent Cu and the metal, by 0.3 to 0.5 eV for each Cu atom in our tests against measurement. So it makes the real CuCl, CuBr and CuI unstable, and halides with less Cu too stable.", "Without a U, the gap in r²SCAN+rVV10 of a compound with moments on an open d shell can be several times too narrow.", "r²SCAN+rVV10 can choose the wrong magnetic order, or give one to a crystal that really has none."], "caution": "Some of these results are doubtful; see the notes after them.", "structure": {"cell": {"a": 8.703, "b": 8.943, "c": 9.635, "alpha": 75.11, "beta": 67.39, "gamma": 79.73}, "sites": [["N", "2i", 0.0983, 0.8233, 0.1261], ["N", "2i", 0.2016, 0.5333, 0.9148], ["H", "2i", 0.0586, 0.2451, 0.3524], ["H", "2i", 0.1011, 0.2689, 0.5881], ["H", "2i", 0.1449, 0.5463, 0.7226], ["H", "2i", 0.1882, 0.3522, 0.8197], ["H", "2i", 0.1873, 0.8736, 0.6224], ["H", "2i", 0.2618, 0.5628, 0.3478], ["H", "2i", 0.3532, 0.4704, 0.7069], ["H", "2i", 0.3464, 0.9519, 0.1297], ["H", "2i", 0.393, 0.2492, 0.9485], ["H", "2i", 0.3777, 0.1857, 0.4803], ["H", "2i", 0.3964, 0.9646, 0.3642], ["H", "2i", 0.4232, 0.7554, 0.6369], ["H", "2i", 0.4261, 0.371, 0.4728], ["H", "2i", 0.5009, 0.1587, 0.1625], ["Cu", "1a", 0, 0, 0], ["C", "2i", 0.0062, 0.7829, 0.4041], ["C", "2i", 0.0315, 0.795, 0.5344], ["C", "2i", 0.1194, 0.6725, 0.9444], ["C", "2i", 0.1208, 0.8399, 0.2596], ["C", "2i", 0.1451, 0.692, 0.0856], ["C", "2i", 0.1712, 0.8612, 0.5201], ["C", "2i", 0.2223, 0.4716, 0.7835], ["C", "2i", 0.2334, 0.5492, 0.1385], ["C", "2i", 0.2599, 0.9082, 0.2439], ["C", "2i", 0.2702, 0.4588, 0.0277], ["C", "2i", 0.2858, 0.9159, 0.3754], ["C", "2i", 0.2904, 0.4949, 0.2612], ["C", "2i", 0.3651, 0.3181, 0.0342], ["C", "2i", 0.3848, 0.3518, 0.2714], ["C", "2i", 0.4224, 0.2674, 0.1565], ["C", "2i", 0.4445, 0.2856, 0.4035], ["O", "2i", 0.0381, 0.764, 0.8756], ["Cl", "2i", 0.261, 0.0541, 0.8275]], "relaxed_in": "r²SCAN+rVV10", "before_relaxation": {"source": "a measured one from the Crystallography Open Database", "space_group": "P-1", "cell": {"a": 8.905, "b": 9.228, "c": 9.807, "alpha": 74.79, "beta": 65.4, "gamma": 76.15}, "sites": [["N", "2i", 0.108, 0.8234, 0.1197], ["N", "2i", 0.2003, 0.5353, 0.9139], ["H", "2i", 0.0404, 0.236, 0.378], ["H", "2i", 0.0796, 0.2496, 0.5945], ["H", "2i", 0.1391, 0.5376, 0.7399], ["H", "2i", 0.1839, 0.3733, 0.8231], ["H", "2i", 0.192, 0.8558, 0.5964], ["H", "2i", 0.2837, 0.5519, 0.3162], ["H", "2i", 0.3261, 0.4698, 0.7132], ["H", "2i", 0.3425, 0.9303, 0.1396], ["H", "2i", 0.3703, 0.2504, 0.965], ["H", "2i", 0.3799, 0.2045, 0.4611], ["H", "2i", 0.3855, 0.9336, 0.3575], ["H", "2i", 0.4376, 0.7751, 0.6541], ["H", "2i", 0.4485, 0.3553, 0.4342], ["H", "2i", 0.4693, 0.1582, 0.1611], ["Cu", "1a", 0, 0, 0], ["C", "2i", 0.0129, 0.7879, 0.3961], ["C", "2i", 0.0368, 0.7957, 0.5254], ["C", "2i", 0.1287, 0.6778, 0.9399], ["C", "2i", 0.1295, 0.8372, 0.2526], ["C", "2i", 0.1563, 0.6949, 0.0776], ["C", "2i", 0.1761, 0.8509, 0.5099], ["C", "2i", 0.2135, 0.4738, 0.7868], ["C", "2i", 0.2426, 0.5483, 0.1286], ["C", "2i", 0.2674, 0.8949, 0.236], ["C", "2i", 0.2687, 0.4562, 0.0245], ["C", "2i", 0.2914, 0.8987, 0.3667], ["C", "2i", 0.3011, 0.4917, 0.2468], ["C", "2i", 0.353, 0.3104, 0.0345], ["C", "2i", 0.3865, 0.3435, 0.2597], ["C", "2i", 0.4114, 0.2563, 0.1528], ["C", "2i", 0.4501, 0.2759, 0.3868], ["O", "2i", 0.0539, 0.7755, 0.8704], ["Cl", "2i", 0.2553, 0.0598, 0.8325]]}}, "values": {"formation_energy_eV_per_atom": -0.103, "energy_above_hull_meV_per_atom": 204, "cohesive_energy_eV_per_atom": 5.08, "band_gap_eV": 1.35, "gap_is_direct": true, "least_direct_gap_eV": 1.35, "density_g_per_cm3": 1.58, "volume_Å3_per_atom": 9.66, "magnetic_order": "ferromagnetic", "kind_of_order_is_decided_in_this_method": false, "net_moment_μB_per_formula_unit": 1.0, "covalent_groups_of_non_metals_per_formula_unit": {"C16H14N2O": 2}, "dimensions_of_bonding": 0, "is_polar": false, "nearest_neighbours_Å": {"H–C": 1.08, "C–O": 1.22, "N–C": 1.28, "C–C": 1.38, "N–Cu": 2.01, "Cu–Cl": 2.29}, "neighbours": {"N1": "2 C at 1.28 and 1.42 Å (118° apart) and 1 Cu at 2.01 Å", "N2": "3 C (1 at 1.36, 1 at 1.40 and 1 at 1.44 Å)", "H1, H2, H3, H4, H5, H6, H7, H8, H9, H10, H11, H12, H13 and H14": "1 C at 1.08 to 1.09 Å", "Cu": "2 N at 2.01 Å (180° apart), 2 Cl at 2.29 Å and 2 O at 2.60 Å", "C1, C2, C6, C9, C11, C12, C13 and C15": "1 H at 1.08 to 1.09 Å and 2 C at 1.38 to 1.40 Å (C–C–C 117 to 123°)", "C3": "1 O at 1.22 Å, 1 N at 1.36 Å and 1 C at 1.52 Å", "C4, C5 and C10": "2 C at 1.38 to 1.52 Å and 1 N at 1.28 to 1.42 Å", "C7": "3 H at 1.09 Å and 1 N at 1.44 Å", "C8 and C14": "3 C at 1.39 to 1.50 Å", "C16": "3 H at 1.09 Å and 1 C at 1.50 Å", "O": "1 C at 1.22 Å and 1 Cu at 2.60 Å (C–O–Cu 99°)", "Cl": "1 Cu at 2.29 Å"}, "shortest_distances_of_other_pairs_Å": {"Cu–C": 2.87}, "lowest_mixture_of_other_formulas": [{"formula": "C", "share_of_atoms": 0.427}, {"formula": "NH3·H2O", "space_group": "Pbca", "share_of_atoms": 0.203, "formation_energy_eV_per_atom": -0.675}, {"formula": "CH4", "space_group": "I-43m", "share_of_atoms": 0.181, "formation_energy_eV_per_atom": -0.258, "structure_is_from": "the Materials Project"}, {"formula": "NH4Cl", "space_group": "P-43m", "share_of_atoms": 0.174, "formation_energy_eV_per_atom": -0.706, "structure_is_from": "the Materials Project"}, {"formula": "Cu", "share_of_atoms": 0.015}], "energy_above_that_mixture_meV_per_atom": 204}, "measured": ["Measured at 100 K: a = 8.905 Å, b = 9.228 Å, c = 9.807 Å, α = 74.79°, β = 65.40° and γ = 76.15° (Smirnov et al., New Journal of Chemistry, 2019; COD 7057901). The relaxed volume is 4.7% smaller. In the measured cell, the relaxed fractional coordinates put every atom but H within 0.19 Å of its measured place, and every H within 0.40 Å. A measured place of H is often rough, above all where it was found with X-rays, which hardly see H and put it too near the atom that it is bonded to."], "notes_on_the_results": {"notes": ["DFT reaches this structure both by itself and after a learned potential has taken the relaxation's first steps. No distortion of lower symmetry was looked for, except any that an order of spins or orbitals brings, so the crystal may be unstable against one.", "Another state ties with parallel spins, which are shown by convention.", "The strongest bonds, judged by their lengths, form separate CuC₃₂O₂N₄H₂₈Cl₂ groups, and the shortest contact between those is H–H at 2.17 Å. Between atoms other than H it is C–O at 3.10 Å.", "The magnetic order is undecided, since the lowest states are too close to rank with confidence. The spins lie 8.7 Å or more apart and hardly couple, so they would be paramagnetic at all but the lowest temperatures.", "The band gap is direct, at the zone-boundary point k = (0, 0.5, 0). Both edges of the gap belong to the majority spin. The valence bands are as high at the zone-boundary point k = (0.5, 0, 0), to within 0.01 eV. The conduction bands are as low at the zone-boundary point k = (0, 0.5, 0.5), to within 0.01 eV. Here k is in the reciprocal axes of the conventional cell."]}, "run_times": {"relaxation_and_ground_state": ["The learned potential PET-MAD, first guess at the structure, which DFT may not use (69 atoms): 61 s on 4 vCPUs (AMD EPYC).", "r²SCAN+rVV10 single point, 18 runs: from 7 s (69 atoms, 12 k-points, light settings) to 25 s (69 atoms, 18 k-points, spin-polarised) on 16 vCPUs, summing to 4.4 min.", "r²SCAN+rVV10 relaxation, 6 runs (spin-polarised): from 19 s (69 atoms, 18 k-points, 2 steps) to 97 s (69 atoms, 18 k-points, 17 steps) on 16 vCPUs (AMD EPYC), summing to 6.3 min.", "r²SCAN+rVV10 single point with band energies, 2 runs (69 atoms, 72 k-points, spin-polarised): 78 s (bands at 38 k-points) and 80 s (bands at 72 k-points) on 16 vCPUs (AMD EPYC).", "Together these used 3.6 vCPU-hours."]}}